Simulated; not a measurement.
{"formula": "ScPt9Sb2", "space_group": "P4/mmm", "property": "plasma frequency and Fermi velocity", "method": {"name": "r²SCAN", "program": "The DFT code and BoltzTraP2 26.3.1", "known_error": "In our tests on 28 metals, its plasma frequencies missed the measured ones by 13% in the median and were mostly too high, most of all in the magnets Fe and FeSn, at 1.7 and 2.6 times the measured."}, "notes": ["BoltzTraP2 interpolated the bands from 676 irreducible k-points. The sums over the Fermi surface are at 300 K, without spin–orbit coupling. The plasma frequency is Drude's, unscreened. All electrons are taken to have one mean free path λ, which isn't calculated. Correlations that make electrons heavier are left out."], "values": {"plasma_frequency_eV": 2.26, "rms_fermi_velocity_1e5_m_per_s": 2.77, "resistivity_times_mean_free_path_1e-16_ohm_m2": 30.9, "lowest_plasma_frequency_eV": 1.77, "highest_plasma_frequency_eV": 2.47, "resistivity_times_mean_free_path_along_best_axis_1e-16_ohm_m2": 27.6, "resistivity_times_mean_free_path_along_worst_axis_1e-16_ohm_m2": 40.7}, "structure": {"cell": {"a": 4.019, "c": 12.142}, "sites": [["Sc", "1a", 0, 0, 0], ["Pt", "1c", 0.5, 0.5, 0], ["Pt", "2e", 0, 0.5, 0.5], ["Pt", "2h", 0.5, 0.5, 0.3347], ["Pt", "4i", 0, 0.5, 0.163], ["Sb", "2g", 0, 0, 0.3275]], "relaxed_in": "r²SCAN", "starting_structure": "a calculated one from the Alexandria database"}, "ground_state": {"method": "r²SCAN", "program": "dft", "energy_above_hull_meV_per_atom": 93, "magnetic_order": "none"}, "notes_on_the_results": {"notes": ["The plasma frequency is 2.47 eV in the ab plane and 1.77 along c, with a root mean square of 2.26. On their own k-mesh, these sums have 0.42 states per eV and atom at the Fermi level.", "The resistivity times λ is 27.6 × 10⁻¹⁶ Ω m² in the ab plane and 40.7 along c, with a harmonic mean of 30.9."]}, "run_times": {"this_property": ["r²SCAN single point with band energies (12 atoms, 256 k-points, bands at 50 k-points): 30 s on 4 vCPUs (Intel Xeon).", "r²SCAN single point with band energies, 6 runs (12 atoms, 256 k-points): from 9 s (bands at 270 k-points) to 30 s (bands at 320 k-points) on 16 vCPUs, summing to 1.9 min.", "BoltzTraP2, band interpolation and Boltzmann transport, 4 runs (12 atoms, 8 bands): from 3 s (50 irreducible k-points) to 9 s (676 irreducible k-points) on 4 vCPUs (AMD EPYC), summing to 19 s.", "Together these used 34 vCPU-minutes."]}}